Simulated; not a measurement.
{"formula": "Ba2Pt4Ge3As", "space_group": "P-4m2", "property": "orbital make-up of the electronic states", "method": {"name": "r²SCAN, with Löwdin's projections of the states", "program": "our DFT code", "known_error": "In our tests on 61 crystals, our DFT code and VASP agreed within 0.05 eV on a centre and 1 point on a share nine times in ten, but another choice of orbitals often changes a share by 10 to 60% of itself, and typically moves a centre by 0.1 eV, or by 0.3 for an early metal's d and 0.7 for a metal's p."}, "notes": ["Our DFT code projects the states on free atoms' orbitals, made orthogonal by Löwdin's method, and our own script averages over energy, so counts and shares are approximate.", "A shell's centre is the mean energy of the middle 80% of its filled states, over all its element's atoms, and its marks are the means around their 10% and 90% points. Its count includes its share of the bonds, so a formally empty shell has one too.", "Energies are from the Fermi level, and states are counted down to −12 eV, or −17 for Ba 5p, Ge 4s, Ge 4p, As 4s and As 4p. A shell may have gaps between its marks, so its centre is a mean and needn't be a level. Weight in a distant band can pull a mark far out, and the centre too.", "Densities of states are of both spins, and are converged to about 5%, except beside narrow peaks and in dips. Those at the Fermi level are averaged over about 0.1 eV, so beside a steep edge they take in its tail.", "The rest of the states lies in shells that aren't named, such as most elements' outer s, or in no orbital, as between the atoms. Most metals' empty p shells aren't projected on, so their neighbours' counts and shares take in part of that weight.", "The empty d shell of Ba is projected on for the shares, and not for the counts.", "The d shell of Ba is wide enough to take in part of the neighbours' states, so its weight at the Fermi level can be too high.", "These states are calculated without spin–orbit coupling, which would split Ba 5p and Pt 5d."], "values": {"filled_shells": {"Ba 5p": {"electrons_per_atom": 6.0, "centre_eV": -13.2, "lower_mark_eV": -13.6, "upper_mark_eV": -11.3}, "Pt 5d": {"electrons_per_atom": 9.1, "centre_eV": -3.52, "lower_mark_eV": -5.3, "upper_mark_eV": -1.8}, "Ge 4s": {"electrons_per_atom": 1.6, "centre_eV": -8.73, "lower_mark_eV": -10.5, "upper_mark_eV": -2.2}, "Ge 4p": {"electrons_per_atom": 2.9, "centre_eV": -3.51, "lower_mark_eV": -6.8, "upper_mark_eV": -0.5}, "As 4s": {"electrons_per_atom": 1.7, "centre_eV": -11.42, "lower_mark_eV": -13.7, "upper_mark_eV": -4.6}, "As 4p": {"electrons_per_atom": 3.7, "centre_eV": -3.88, "lower_mark_eV": -7.0, "upper_mark_eV": -0.8}}, "states_at_the_fermi_level_per_eV_per_atom": 0.49, "mean_states_per_eV_per_atom_in_ranges_from_the_fermi_level": {"−1.5 to 0 eV": 0.51, "−0.3 to 0 eV": 0.47, "0 to 0.3 eV": 0.41, "0 to 1.5 eV": 0.4}, "shares_at_the_fermi_level_percent": {"Ge 4p": 36, "Pt 5d": 28, "Ba 5d": 19, "As 4p": 6, "Ge 4s": 4, "As 4s": 1, "the rest": 8}, "states_at_the_fermi_level_per_eV_per_atom_of_its_element": {"Ba 5d": 0.45, "Pt 5d": 0.34, "Ge 4s": 0.058, "Ge 4p": 0.58, "As 4s": 0.032, "As 4p": 0.28}}, "structure": {"cell": {"a": 4.566, "c": 10.072}, "sites": [["Ba", "2g", 0, 0.5, 0.2559], ["Pt", "1a", 0, 0, 0], ["Pt", "1b", 0.5, 0.5, 0], ["Pt", "2g", 0, 0.5, 0.6165], ["Ge", "1c", 0.5, 0.5, 0.5], ["Ge", "2g", 0, 0.5, 0.8823], ["As", "1d", 0, 0, 0.5]], "relaxed_in": "r²SCAN", "starting_structure": "a calculated one from the Alexandria database"}, "ground_state": {"method": "r²SCAN", "program": "our DFT code", "energy_above_hull_meV_per_atom": 50, "magnetic_order": "none"}, "notes_on_the_results": {"notes": ["Within 1.5 eV of the Fermi level the density of states, per eV and atom and averaged over about 0.1 eV, is highest (0.68) at the lower end of that range. Within 1.5 eV of the Fermi level it is lowest (0.26) at +1.40 eV."]}, "run_times": {"this_property": ["Our DFT code, r²SCAN single point with density of states, 2 runs (10 atoms, 256 k-points, 1,575-point k-mesh for the density of states): 34 to 42 s each on 16 vCPUs (AMD EPYC).", "Of these, the runs added for the analysis of the shells (methods run: r²SCAN) used 11 vCPU-minutes.", "Of these, the runs added for the analysis of the Fermi level (methods run: r²SCAN) used 9.1 vCPU-minutes.", "A calculation may also rest on runs that weren't added for it."]}}